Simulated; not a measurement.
{"formula": "CaRuCuGe2", "space_group": "I-4m2", "property": "relaxed structure and formation energy", "method": {"name": "r²SCAN", "program": "dft", "known_error": "On alloys and other crystals with few anions or none in our tests, it missed measured formation enthalpies by 0.05 eV per atom and volumes by 1.5% on average. Its competing phases and elements may have used any of our builds. Put on one zero, their energies agreed within 0.13 meV per atom in nine of ten, but about one magnetic run in fifty ended in another state."}, "notes": ["A learned potential took the relaxation's first steps, and DFT finished it. No distortion of lower symmetry was looked for, except any that an order of spins or orbitals brings, so the crystal may be unstable against one.", "The hull is built from a list of measured and predicted phases of these elements, in the same method. Most of those were relaxed by a learned potential and then loosely by DFT, which in a few left the potential's cell as it was.", "In our tests the cohesive energies of 22 transition metals missed by 0.4 eV per atom on average, and a compound carries its elements' errors in proportion.", "The states at the Fermi level are averaged over about 0.1 eV.", "The formation energy is relative to fcc Ca, hcp Ru, fcc Cu and diamond Ge.", "Our list of phases has no other structure of this formula, so none was compared."], "values": {"formation_energy_eV_per_atom": -0.425, "energy_above_hull_meV_per_atom": 62, "cohesive_energy_eV_per_atom": 4.43, "band_gap_eV": 0.0, "states_at_fermi_level_per_eV_per_atom": 0.56, "unenhanced_sommerfeld_coefficient_mJ_per_K2_per_mol_of_atoms": 1.33, "density_g_per_cm3": 6.62, "volume_Å3_per_atom": 17.56, "magnetic_order": "none", "dimensions_of_bonding": 3, "is_polar": false, "nearest_neighbours_Å": {"Cu–Ge": 2.44, "Ru–Ge": 2.44, "Ca–Ge": 3.16}, "neighbours": {"Ca": "8 Ge at 3.16 Å, 4 Ru at 3.35 Å and 4 Cu at 3.35 Å", "Ru": "4 Ge at 2.44 Å, 4 Cu at 2.87 Å and 4 Ca at 3.35 Å", "Cu": "4 Ge at 2.44 Å, 4 Ru at 2.87 Å and 4 Ca at 3.35 Å", "Ge": "2 Ru at 2.44 Å, 2 Cu at 2.44 Å, 1 Ge at 2.63 Å and 4 Ca at 3.16 Å"}, "lowest_mixture_of_other_formulas": [{"formula": "CaCu2Ge2", "space_group": "I4/mmm", "share_of_atoms": 0.5, "formation_energy_eV_per_atom": -0.414, "structure_is_from": "the Materials Project"}, {"formula": "CaRu2Ge2", "space_group": "I4/mmm", "share_of_atoms": 0.5, "formation_energy_eV_per_atom": -0.56, "structure_is_from": "the Materials Project"}], "energy_above_that_mixture_meV_per_atom": 62}, "structure": {"cell": {"a": 4.061, "c": 10.648}, "sites": [["Ca", "2a", 0, 0, 0], ["Ru", "2c", 0, 0.5, 0.25], ["Cu", "2d", 0, 0.5, 0.75], ["Ge", "4e", 0, 0, 0.3765]], "relaxed_in": "r²SCAN", "before_relaxation": {"source": "a calculated one from the Open Quantum Materials Database", "space_group": "I-4m2", "cell": {"a": 4.11, "c": 10.619}, "sites": [["Ca", "2a", 0, 0, 0], ["Ru", "2c", 0, 0.5, 0.25], ["Cu", "2d", 0, 0.5, 0.75], ["Ge", "4e", 0, 0, 0.3771]]}}, "notes_on_the_results": {"notes": ["No lower state came from starting with parallel or opposed spins."]}, "run_times": {"relaxation_and_ground_state": ["The learned potential PET-MAD, first guess at the structure, which DFT may not use (5 atoms): 11 s on 4 vCPUs (Intel Xeon).", "r²SCAN single point, 10 runs: from 6 s (5 atoms, 392 k-points, light settings) to 33 s (10 atoms, 200 k-points, spin-polarised, light settings) on 4 vCPUs (Intel Xeon), summing to 2.5 min.", "r²SCAN single point (10 atoms, 288 k-points, spin-polarised, light settings): 12 s on 16 vCPUs (AMD EPYC).", "r²SCAN relaxation, 2 runs (5 atoms, 5 steps): 15 s (512 k-points) and 25 s (972 k-points) on 4 vCPUs (Intel Xeon).", "r²SCAN single point with band energies (5 atoms, 512 k-points, bands at 210 k-points): 25 s on 4 vCPUs (Intel Xeon).", "Together these used 18 vCPU-minutes."]}}